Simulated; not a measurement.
{"formula": "Ca2Ag3Ga4Al", "space_group": "P-4m2", "property": "electric field gradients and quadrupole couplings", "method": {"name": "r²SCAN", "program": "dft", "known_error": "In our tests on 74 crystals, 83 quadrupole couplings of various elements lay typically 10% from the measured ones, and within 25% four times in five, though small ones can be far off."}, "notes": ["The gradients are for atoms at rest. Vzz is the tensor's principal value of largest size. A coupling is the size of eQVzz/h, for the isotope's tabulated quadrupole moment Q (Stone, IAEA, INDC(NDS)-0833, 2021). A site's number counts its element's sites in the structure's order."], "values": {"sites": {"Ca": {"Vzz_1e21_V_per_m2": 1.41, "asymmetry": 0.13, "isotope": "43Ca", "quadrupole_coupling_size_MHz": 1.39, "highest_NQR_line_MHz": 0.297}, "Ag1": {"Vzz_1e21_V_per_m2": -0.64, "asymmetry": 0.0}, "Ag2": {"Vzz_1e21_V_per_m2": -4.88, "asymmetry": 0.16}, "Ga1": {"Vzz_1e21_V_per_m2": -3.87, "asymmetry": 0.0, "isotope": "69Ga", "quadrupole_coupling_size_MHz": 16.0, "highest_NQR_line_MHz": 7.99}, "Ga2": {"Vzz_1e21_V_per_m2": -3.16, "asymmetry": 0.0, "isotope": "69Ga", "quadrupole_coupling_size_MHz": 13.1, "highest_NQR_line_MHz": 6.53}, "Ga3": {"Vzz_1e21_V_per_m2": 2.55, "asymmetry": 0.31, "isotope": "69Ga", "quadrupole_coupling_size_MHz": 10.6, "highest_NQR_line_MHz": 5.36}, "Al": {"Vzz_1e21_V_per_m2": -0.87, "asymmetry": 0.0, "Vzz_axis": "along c", "isotope": "27Al", "quadrupole_coupling_size_MHz": 3.09, "highest_NQR_line_MHz": 0.927}}}, "structure": {"cell": {"a": 4.203, "c": 11.468}, "sites": [["Ca", "2g", 0, 0.5, 0.2471], ["Ag", "1a", 0, 0, 0], ["Ag", "2g", 0, 0.5, 0.6405], ["Ga", "1c", 0.5, 0.5, 0.5], ["Ga", "1d", 0, 0, 0.5], ["Ga", "2g", 0, 0.5, 0.8622], ["Al", "1b", 0.5, 0.5, 0]], "relaxed_in": "r²SCAN", "starting_structure": "a calculated one from the Alexandria database"}, "ground_state": {"method": "r²SCAN", "program": "dft", "energy_above_hull_meV_per_atom": 61, "magnetic_order": "none"}, "notes_on_the_results": {"notes": ["By Löwdin's projections, Al's p orbital along the axis of Vzz holds 0.78 electrons, and the two across it 0.75 each on average. These counts move charge from anions to cations, so they compare only between sites with like neighbours, and to about 0.03 electron. In our tests an imbalance of under 0.2 electron followed the gradient poorly.", "At Ca, Ag1, Ag2, Ga1, Ga2 and Ga3, a coarser mesh of k-points may change the gradient by up to a quarter, or by 0.04 × 10²¹ V/m² where it is small."]}, "run_times": {"this_property": ["r²SCAN single point with electric field gradients, 2 runs (10 atoms): 14 s (968 k-points) and 26 s (1,960 k-points) on 16 vCPUs (AMD EPYC).", "r²SCAN single point (10 atoms, 432 k-points): 45 s on 4 vCPUs (AMD EPYC).", "Together these used 14 vCPU-minutes."]}}